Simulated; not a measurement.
{"formula": "Ca3Rh2Zn4", "space_group": "C2/m", "property": "plasma frequency and Fermi velocity", "method": {"name": "r²SCAN", "program": "The DFT code and BoltzTraP2 26.3.1", "known_error": "In our tests on 28 metals, its plasma frequencies missed the measured ones by 13% in the median and were mostly too high, most of all in the magnets Fe and FeSn, at 1.7 and 2.6 times the measured."}, "notes": ["BoltzTraP2 interpolated the bands from 2341 irreducible k-points. The sums over the Fermi surface are at 300 K, without spin–orbit coupling. The plasma frequency is Drude's, unscreened. All electrons are taken to have one mean free path λ, which isn't calculated. Correlations that make electrons heavier are left out."], "structure": {"cell": {"a": 10.19, "b": 4.511, "c": 8.372, "beta": 107.97}, "sites": [["Ca", "2a", 0, 0, 0], ["Ca", "4i", 0.365, 0, 0.3116], ["Rh", "4i", 0.3251, 0, 0.6521], ["Zn", "4i", 0.0971, 0, 0.4107], ["Zn", "4i", 0.2833, 0, 0.9262]], "relaxed_in": "r²SCAN", "starting_structure": "a calculated one from the Alexandria database"}, "values": {"plasma_frequency_eV": 3.85, "rms_fermi_velocity_1e5_m_per_s": 5.85, "resistivity_times_mean_free_path_1e-16_ohm_m2": 20.2, "lowest_plasma_frequency_eV": 3.05, "highest_plasma_frequency_eV": 4.45, "resistivity_times_mean_free_path_along_best_axis_1e-16_ohm_m2": 15.2, "resistivity_times_mean_free_path_along_worst_axis_1e-16_ohm_m2": 31.2}, "ground_state": {"method": "r²SCAN", "program": "dft", "energy_above_hull_meV_per_atom": 70, "magnetic_order": "none"}, "notes_on_the_results": {"notes": ["The plasma frequency is 4.45 eV along b, 3.93 at 5° from [10−1] and 3.05 at 6° from [101], with a root mean square of 3.85. On their own k-mesh, these sums have 0.34 states per eV and atom at the Fermi level.", "The resistivity times λ is 15.2 × 10⁻¹⁶ Ω m² along b, 19.6 at 4° from [10−1] and 31.2 at 8° from [101], with a harmonic mean of 20.2."]}, "run_times": {"this_property": ["r²SCAN single point with band energies, 8 runs (9 atoms, 240 k-points): from 14 s (bands at 113 k-points) to 73 s (bands at 852 k-points) on 16 vCPUs (AMD EPYC), summing to 3.7 min.", "BoltzTraP2, band interpolation and Boltzmann transport, 4 runs (9 atoms, 5 bands): from 3 s (113 irreducible k-points) to 26 s (2,341 irreducible k-points) on 4 vCPUs (AMD EPYC), summing to 38 s.", "Together these used 61 vCPU-minutes."]}}